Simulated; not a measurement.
{"formula": "TiCo4Zn", "space_group": "F-43m", "property": "magnetic ground state among collinear orders", "method": {"name": "r²SCAN", "program": "dft", "known_error": "On metals of V to Ni other than oxides and halides in our tests, it told rightly whether a magnet has a net moment or is an antiferromagnet in 82 of 96, made strong magnets' net moments 14% too large on average, and gave moments to 13 of 22 that have no magnetic order. Its competing phases and elements may have used any of our builds. Put on one zero, their energies agreed within 0.13 meV per atom in nine of ten, but about one magnetic run in fifty ended in another state."}, "notes": ["The moments are spins alone, and a site's is that within a sphere whose radius is about 0.4 of its atom's shortest bond.", "Moments that are too large can reverse the polarisation's sign, as they do in iron.", "r²SCAN puts the magnetic metals Cr, Fe and Co too low in energy beside many of their compounds, so one that has been made can seem unstable, most of all where that element is among its competing phases.", "In our tests r²SCAN made most magnetic metals' net moments too large, a few by over half. A weak moment can be several times too large, and even a large one may not be real."], "caution": "Some of these results are doubtful; see the notes after them.", "values": {"magnetic_order": "ferrimagnetic", "kind_of_order_is_decided_in_this_method": true, "net_moment_μB_per_formula_unit": 5.53, "magnetisation_T": 0.88, "site_moments_μB": {"Ti": -0.76, "Co": 1.74, "Zn": -0.04}, "spin_polarisation_at_fermi_level_percent": -55, "list_of_orders": [{"order": "the ground state's order (spins opposed in none of the Co–Co pairs at 2.35 Å and all of the Co–Ti pairs at 2.75 Å)", "energy_meV_per_magnetic_atom": 0}, {"order": "spins opposed in 1/4 of the Co–Co pairs at 2.35 Å and 3/4 of the Co–Ti pairs at 2.75 Å (0.4 μB on Ti)", "energy_meV_per_magnetic_atom": 79}, {"order": "spins opposed in 1/4 of the Co–Co pairs at 2.35 Å (no moment on Ti)", "energy_meV_per_magnetic_atom": 98}]}, "structure": {"cell": {"a": 6.644}, "sites": [["Ti", "4a", 0, 0, 0], ["Co", "16e", 0.6252, 0.6252, 0.6252], ["Zn", "4c", 0.25, 0.25, 0.25]], "relaxed_in": "r²SCAN", "starting_structure": "a calculated one from the Alexandria database"}, "ground_state": {"method": "r²SCAN", "program": "dft", "energy_above_hull_meV_per_atom": 66}, "notes_on_the_results": {"notes": ["By their coarse meshes of k-points, the list's energies can be several meV off.", "The polarisation is averaged over about 0.1 eV, and is negative since it favours the minority spin.", "This is the lowest state found from 12 collinear starts. The list's distances and energies, per Co, are from rougher runs with fewer k-points, on the structure relaxed from parallel spins. Some spins of a parallel start turned over by themselves, so there is no relaxed parallel state to compare with. The list leaves out further states, from +109 up."]}}